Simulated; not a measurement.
{"material": "amorphous Zr₅₁Ca₂₈Ti₁₆P₅", "nominal_atomic_percent": {"Ca": 28.0, "P": 5.0, "Ti": 16.0, "Zr": 51.0}, "how_its_cells_were_made": "The learned potential PET-MAD-S 1.6 cooled 6 melts of about 100 atoms (starting temperature 1900 to 2400 K) at 21 to 27 K/ps, with its pressure corrected to DFT's, to 45% of their starting temperature, and then to 300 K in a few ps. VASP, in r²SCAN at one k-point, without spin, then relaxed each glass's atoms and volume at 0 K. So fast a quench leaves more disorder than a real glass has, and the composition may really crystallise or unmix.", "caution": "Some of these results are doubtful; see the notes after them.", "cell": "Number 6 of 6. One cell's values scatter about the glass's.", "atoms_in_the_cell": {"Ca": 28, "P": 6, "Ti": 16, "Zr": 51}, "structure": {"method": "A learned potential's quench, relaxed in r²SCAN by VASP.", "cubic_cell_side_angstrom": 13.859, "positions_angstrom": {"Ca": [[12.56, 8.17, 0.02], [5.91, 13.29, 12.23], [13.36, 8.49, 8.11], [5.41, 9.4, 13.61], [4.19, 9.47, 4.22], [12.42, 11.44, 11.05], [10.1, 10.27, 2.35], [2.83, 12.33, 2.99], [9.41, 13.26, 13.67], [12.8, 13.33, 3.52], [13.28, 11.93, 0.54], [10.08, 9.59, 8.85], [1.41, 9.09, 11.59], [2.26, 9.0, 1.2], [6.41, 12.11, 1.77], [11.68, 6.43, 10.95], [9.07, 8.8, 12.87], [7.27, 7.7, 2.21], [1.27, 6.46, 5.57], [8.66, 12.41, 10.18], [7.79, 6.26, 10.31], [1.12, 11.3, 6.13], [3.28, 8.25, 7.71], [13.6, 8.87, 3.47], [2.82, 11.42, 9.33], [2.78, 12.17, 13.04], [6.0, 9.29, 10.16], [11.33, 10.88, 5.56]], "P": [[11.12, 3.4, 11.84], [3.94, 5.42, 6.8], [7.94, 8.13, 8.16], [2.01, 6.49, 2.75], [6.5, 7.93, 4.95], [3.99, 11.22, 6.63]], "Ti": [[1.93, 4.66, 8.28], [3.89, 4.05, 13.66], [11.0, 4.19, 6.15], [12.48, 2.09, 7.91], [1.44, 2.1, 8.01], [0.98, 3.17, 13.39], [8.41, 4.31, 1.93], [9.94, 2.61, 0.16], [8.43, 2.61, 4.33], [7.32, 3.49, 8.81], [8.46, 3.79, 6.72], [7.43, 10.39, 4.39], [0.03, 0.47, 6.36], [7.14, 1.34, 2.42], [3.42, 1.57, 12.57], [13.32, 2.59, 2.12]], "Zr": [[8.97, 8.6, 5.61], [4.51, 6.27, 4.3], [3.32, 0.77, 9.78], [5.66, 12.62, 8.28], [2.68, 3.38, 5.61], [3.76, 6.76, 12.28], [13.5, 3.32, 10.57], [6.45, 5.73, 13.34], [4.5, 1.29, 1.17], [2.66, 3.62, 10.9], [12.19, 4.62, 0.16], [4.22, 6.36, 1.29], [0.15, 13.64, 9.06], [2.42, 3.76, 2.43], [8.69, 13.23, 4.13], [8.33, 12.09, 6.76], [10.16, 1.13, 2.45], [13.36, 5.44, 2.94], [5.88, 3.84, 5.33], [5.6, 3.52, 11.24], [13.46, 3.22, 5.26], [10.86, 3.88, 3.19], [6.48, 6.29, 7.09], [9.83, 6.31, 7.55], [4.33, 5.76, 9.51], [3.33, 0.16, 6.66], [10.43, 6.6, 2.1], [5.82, 12.48, 5.08], [6.36, 1.17, 9.62], [1.62, 1.18, 4.04], [11.41, 0.97, 10.48], [4.61, 1.42, 4.06], [11.49, 6.88, 5.14], [6.31, 9.84, 6.97], [12.96, 5.08, 7.93], [0.89, 0.7, 11.73], [5.59, 3.92, 2.32], [8.44, 5.72, 4.62], [8.67, 2.38, 11.3], [4.45, 3.03, 8.04], [7.01, 2.55, 13.76], [9.21, 5.03, 13.03], [1.39, 5.92, 0.09], [10.81, 1.3, 5.49], [1.23, 6.12, 10.57], [12.46, 1.53, 13.37], [1.43, 0.94, 1.02], [9.22, 1.22, 8.19], [10.48, 3.79, 9.19], [11.53, 13.15, 7.81], [6.71, 1.1, 6.47]]}}, "density": {"method": "The volume that VASP's r²SCAN gave after the learned potential's quench.", "known_error": "Against 31 measured amorphous metals it was 3% high on average, and its root-mean-square error in a change was 9%.", "g_per_cm3": 4.2}, "resistivity": {"method": "Calculated by the Kubo–Greenwood formula, in r²SCAN without spin, by our plane-wave PAW DFT code, at 500 eV on a shifted 3×3×3 mesh. The formula's delta function is broadened to a half-width of 0.1 eV at 1/e of its height. The conductivity is averaged over the axes. The structure is VASP's relaxed one, with no thermal motion, so the temperature enters only by the Fermi function. Spin–orbit coupling, localisation beyond the cell, and a real sample's impurities, voids and surfaces are left out.", "known_error": "It narrowly missed our bar on 93 measured amorphous metals with under 40% of Mn, Fe and Co. It was about 10% low on average, and the root-mean-square error of the logarithm was 26% (32% among films), against 53% for one constant. By a split made afterwards, the 71 that are based on transition metals give 21% against 28%, with 83% of clearly different pairs in the right order, where our bar is 85%. All ten that measure over 300 µΩ cm came out at 0.4 to 0.7 of that. Only one of the 93 held nitrogen, and none was a boride or phosphide of an early transition metal.", "at_300_k_microohm_cm": 207.0, "at_other_broadenings_microohm_cm": {"0.05 eV": 211.0, "0.2 eV": 207.0, "0.4 eV": 200.0}, "notes_on_the_results": {"cautions": ["The ten checked alloys that were calculated at over 200 µΩ cm came out at 0.5 to 1.4 of their measured values, and mostly too low."]}}, "density_of_states": {"method": "Our sums over the same levels, in r²SCAN without spin, by our plane-wave PAW DFT code, each broadened by exp(−x²/s²) with s = 0.15 eV, and counting both spins.", "known_error": "It wasn't checked against measurements. A measured Sommerfeld coefficient is larger than the bare one, by the electrons' coupling to vibrations and spins.", "at_the_fermi_level_per_ev_and_atom": 1.1}, "notes_on_the_results": {"caution": ["Some or all of this alloy's cells have partly unmixed, into domains about as wide as a cell. So the values can depend on the cell's size, and needn't be a uniform glass's."]}, "run_times": ["r²SCAN ground state and Kubo–Greenwood sums in our DFT code (101 atoms): 588 s on 16 vCPUs (AMD EPYC)."]}